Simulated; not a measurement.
{"formula": "ReAlGe", "space_group": "I4mm", "property": "spin–orbit splittings at the band edges", "method": {"name": "r²SCAN with spin–orbit coupling", "program": "dft", "known_error": "In our tests on 11 semiconductors with no atom heavier than tellurium, r²SCAN's split-off energies were typically 5% under the measured ones (in Carrier and Wei, arXiv:cond-mat/0403409), while its gaps are usually too narrow, and its spin splittings have had only one test against measurement (Sakano et al., arXiv:1205.3005)."}, "notes": ["The bands, and so the gap, were made self-consistent with spin–orbit coupling, with no atom moved.", "Coordinates of k are in the reciprocal axes of the conventional cell.", "The remaining notes are on the crystal's structure and ground state.", "In an intermetallic compound, boride, carbide or silicide of a transition metal, the gap in r²SCAN can be too wide as well as too narrow.", "With spin–orbit coupling a gap in r²SCAN is usually too narrow, so it needn't be nearer the real one than the gap without."], "caution": "Some of these results are doubtful; see the notes after them.", "structure": {"cell": {"a": 3.24, "c": 8.127}, "sites": [["Re", "2a", 0, 0, 0], ["Al", "2a", 0, 0, 0.3321], ["Ge", "2a", 0, 0, 0.6585]], "relaxed_in": "r²SCAN", "starting_structure": "a calculated one from the Materials Project"}, "values": {"r²SCAN_gap_without_the_coupling_eV": 0.25, "r²SCAN_gap_with_the_coupling_eV": 0.12, "valence_top_at": "near k = (0.01, 0, 1)", "conduction_bottom_at": "near k = (0.17, 0, 0.99)", "valence_spin_splitting_meV": 19, "valence_spin_splitting_coefficient_α_eV_Å": 0.89, "conduction_spin_splitting_meV": 190}, "ground_state": {"method": "r²SCAN", "program": "dft", "energy_above_hull_meV_per_atom": 0, "magnetic_order": "none"}, "notes_on_the_results": {"notes": ["r²SCAN's gap with the coupling, 0.12 eV, is well under HSE06's with spin–orbit coupling, 0.43, which can make the spin splittings many times too large.", "Without the coupling, neither edge is a threefold level that lies clear of the other bands, so no split-off energy is given.", "Spins at the valence edge: the band's two branches lie 19 meV apart. The edge lies 0.011 Å⁻¹ from the zone-boundary point k = (0, 0, 1), where time reversal makes them meet, and 5.2 meV higher than the band there. Near that point they part by 2αk, with a linear coefficient α of 0.89 eV Å across [0 0 1] and next to nothing along it. The spins circle round the point at right angles to k, in Rashba's pattern. Their component along any one axis makes up at most 50% of their squared length, with each direction of k weighted by its splitting squared. Rashba's pattern makes up 100% of the spins' squared length, with the same weights.", "Spins at the conduction edge: the band's two branches lie 194 meV apart. The edge is a valley away from the k-points at which time reversal makes them meet, so it has no linear coefficient. Of such points the band comes nearest to the edge at the zone-boundary point k = (0, 0, 1), 369 meV higher, near which its branches part by 2αk, with α of 0.56 eV Å across [0 0 1] and next to nothing along it."]}, "run_times": {"this_property": ["r²SCAN+SOC single point with band energies (3 atoms, 400 k-points, with a search for the band edges over many further k-points): 13 s on 4 vCPUs (AMD EPYC)."]}}